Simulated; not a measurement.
{"formula": "C18H12N2O4Zn", "space_group": "P-1", "property": "orbital make-up of the electronic states", "method": {"name": "r²SCAN+rVV10, with Löwdin's projections of the states", "program": "our DFT code", "known_error": "In our tests on 61 crystals, our DFT code and VASP agreed within 0.05 eV on a centre and 1 point on a share nine times in ten, but another choice of orbitals often changes a share by 10 to 60% of itself, and typically moves a centre by 0.1 eV, or by 0.3 for an early metal's d and 0.7 for a metal's p."}, "notes": ["Our DFT code projects the states on free atoms' orbitals, made orthogonal by Löwdin's method, and our own script averages over energy, so counts and shares are approximate.", "A shell's centre is the mean energy of the middle 80% of its filled states, over all its element's atoms, and its marks are the means around their 10% and 90% points. Its count includes its share of the bonds, so a formally empty shell has one too.", "In our tests against measurement (in arXiv:1505.05245 and arXiv:2007.11150), r²SCAN put the d states of Zn and Cd 1.6 to 3.2 eV too high.", "Energies are from the valence-band top, and states are counted down to −12 eV, or −17 for Zn 3d. A shell may have gaps between its marks, so its centre is a mean and needn't be a level. Weight in a distant band can pull a mark far out, and the centre too.", "The shares of the highest filled and the lowest empty state are means over any states that are degenerate with them. Those within 0.3 eV can differ, since a flatter band nearby can outweigh that state.", "The rest of the states lies in shells that aren't named, such as most elements' outer s, or in no orbital, as between the atoms. Most metals' empty p shells aren't projected on, so their neighbours' counts and shares take in part of that weight.", "The remaining notes are on the crystal's structure and ground state.", "The gap in r²SCAN+rVV10 is typically 20 to 30% too narrow, by our tests."], "caution": "Some of these results are doubtful; see the notes after them.", "structure": {"cell": {"a": 8.83, "b": 10.081, "c": 9.8, "alpha": 80.39, "beta": 74.82, "gamma": 71.76}, "sites": [["N", "2i", 0.1442, 0.3633, 0.209], ["N", "2i", 0.2478, 0.6477, 0.4267], ["H", "2i", 0.0224, 0.5538, 0.1223], ["H", "2i", 0.0968, 0.0922, 0.569], ["H", "2i", 0.1785, 0.864, 0.3904], ["H", "2i", 0.2051, 0.2707, 0.8858], ["H", "2i", 0.1878, 0.843, 0.9536], ["H", "2i", 0.2249, 0.0477, 0.0399], ["H", "2i", 0.2377, 0.5594, 0.905], ["H", "2i", 0.2857, 0.1736, 0.2807], ["H", "2i", 0.3378, 0.4326, 0.4453], ["H", "2i", 0.3799, 0.8708, 0.1621], ["H", "2i", 0.4554, 0.5803, 0.779], ["H", "2i", 0.5172, 0.1601, 0.0707], ["Zn", "2i", 0.0605, 0.6381, 0.6134], ["C", "2i", 0.1372, 0.3316, 0.6255], ["C", "2i", 0.1265, 0.0824, 0.6714], ["C", "2i", 0.1074, 0.8372, 0.7073], ["C", "2i", 0.135, 0.4694, 0.1066], ["C", "2i", 0.1521, 0.1955, 0.7171], ["C", "2i", 0.1396, 0.9558, 0.7566], ["C", "2i", 0.188, 0.1817, 0.8502], ["C", "2i", 0.1793, 0.9419, 0.8879], ["C", "2i", 0.2011, 0.0556, 0.9352], ["C", "2i", 0.2576, 0.4723, 0.9859], ["C", "2i", 0.2814, 0.2565, 0.1943], ["C", "2i", 0.2606, 0.7677, 0.348], ["C", "2i", 0.3502, 0.5272, 0.3788], ["C", "2i", 0.3725, 0.7705, 0.2192], ["C", "2i", 0.3984, 0.3589, 0.9669], ["C", "2i", 0.4099, 0.2499, 0.0761], ["C", "2i", 0.465, 0.521, 0.2518], ["C", "2i", 0.4773, 0.6449, 0.1673], ["O", "2i", 0.0085, 0.8644, 0.6268], ["O", "2i", 0.1069, 0.3398, 0.5057], ["O", "2i", 0.1601, 0.4314, 0.6734], ["O", "2i", 0.1794, 0.7126, 0.7461]], "relaxed_in": "r²SCAN+rVV10", "starting_structure": "a measured one from the Crystallography Open Database"}, "values": {"filled_shells": {"N 2p": {"electrons_per_atom": 3.6, "centre_eV": -4.4, "lower_mark_eV": -9.7, "upper_mark_eV": -1.0}, "H 1s": {"electrons_per_atom": 0.7, "centre_eV": -5.82, "lower_mark_eV": -10.0, "upper_mark_eV": -3.0}, "Zn 3d": {"electrons_per_atom": 10.0, "centre_eV": -3.92, "lower_mark_eV": -5.3, "upper_mark_eV": -2.4}, "C 2p": {"electrons_per_atom": 2.7, "centre_eV": -4.87, "lower_mark_eV": -9.8, "upper_mark_eV": -1.1}, "O 2p": {"electrons_per_atom": 4.8, "centre_eV": -2.86, "lower_mark_eV": -6.8, "upper_mark_eV": -0.3}}, "shares_within_0.3_eV_of_the_valence_band_top_percent": {"O 2p": 61, "C 2p": 13, "N 2p": 10, "Zn 3d": 10, "H 1s": 1, "the rest": 5}, "shares_within_0.3_eV_of_the_conduction_band_bottom_percent": {"C 2p": 69, "N 2p": 27, "the rest": 3}, "shares_of_the_highest_filled_state_percent": {"O 2p": 74, "C 2p": 11, "Zn 3d": 9, "N 2p": 3, "the rest": 2}, "shares_of_the_lowest_empty_state_percent": {"C 2p": 68, "N 2p": 28, "the rest": 3}}, "ground_state": {"method": "r²SCAN+rVV10", "program": "our DFT code", "energy_above_hull_meV_per_atom": 199, "magnetic_order": "none"}, "notes_on_the_results": {"notes": ["What a shell has below the lowest energy that is counted, as in the 2s bands of N, O and F, is left out, so its count can be short. That limit may run through a band here, so the marks and centres of H 1s may depend on it.", "The remaining notes are on the crystal's structure and ground state.", "The crystal's relaxation moved far from the starting structure.", "Its volume ends 6% smaller than in the measured structure from which it began. The calculation leaves out thermal and zero-point expansion."]}, "run_times": {"this_property": ["Our DFT code, r²SCAN+rVV10 single point with density of states (74 atoms, 3×3×3 k-mesh, 252-point k-mesh for the density of states): 4.2 min on 16 vCPUs (AMD EPYC)."]}}